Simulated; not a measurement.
{"formula": "Mg2Sn2AsP3", "space_group": "C2", "property": "band gap", "method": {"name": "HSE06, without phonons or spin–orbit coupling, but for the values that name the coupling", "program": "dft", "known_error": "In our tests on 150 semiconductors to which it gave 1 to 4 eV, HSE06 missed the measured gap by 0.3 eV on average, and was up to about 1 eV too narrow in ionic ones."}, "notes": ["The change that spin–orbit coupling makes to the gap is from HSE06 made self-consistent with it."], "values": {"band_gap_eV": 1.92, "gap_type": "direct", "valence_top_at": "Γ", "conduction_bottom_at": "Γ", "least_direct_gap_eV": 1.92, "band_gap_with_spin_orbit_eV": 1.89, "least_direct_gap_with_spin_orbit_eV": 1.89}, "structure": {"cell": {"a": 12.979, "b": 5.913, "c": 5.95, "beta": 117.09}, "sites": [["Mg", "4c", 0.129, 0, 0.871], ["Sn", "4c", 0.1257, 0.4898, 0.3791], ["As", "2a", 0, 0.7482, 0], ["P", "2b", 0, 0.2455, 0.5], ["P", "4c", 0.2497, 0.2421, 0.2556]], "relaxed_in": "r²SCAN+rVV10", "starting_structure": "a calculated one from the Open Quantum Materials Database"}, "ground_state": {"method": "r²SCAN+rVV10", "program": "dft", "energy_above_hull_meV_per_atom": 2, "band_gap_eV": 1.57, "band_gap_with_spin_orbit_eV": 1.55, "magnetic_order": "none"}, "run_times": {"this_property": ["HSE06 single point with band energies (8 atoms, 48 k-points, bands at 2 k-points): 62 s on 16 vCPUs (Intel Xeon).", "HSE06 single point (8 atoms, 16 k-points): 22 s on 16 vCPUs (AMD EPYC).", "HSE06+SOC single point (8 atoms, 16 k-points): 64 s on 16 vCPUs (Intel Xeon).", "Together these used 39 vCPU-minutes."]}}